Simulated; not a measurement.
{"formula": "Sr2Ca3Ag4", "space_group": "P2_1/c", "property": "relaxed structure and formation energy", "method": {"name": "r²SCAN", "program": "dft", "known_error": "On alloys and other crystals with few anions or none in our tests, it missed measured formation enthalpies by 0.05 eV per atom and volumes by 1.5% on average. Its competing phases and elements may have used any of our builds. Put on one zero, their energies agreed within 0.13 meV per atom in nine of ten, but about one magnetic run in fifty ended in another state."}, "notes": ["A learned potential took the relaxation's first steps, and DFT finished it. No distortion of lower symmetry was looked for, except any that an order of spins or orbitals brings, so the crystal may be unstable against one.", "The hull is built from a list of measured and predicted phases of these elements, in the same method. Most of those were relaxed by a learned potential and then loosely by DFT, which in a few left the potential's cell as it was.", "In our tests the cohesive energies of 22 transition metals missed by 0.4 eV per atom on average, and a compound carries its elements' errors in proportion.", "The states at the Fermi level are averaged over about 0.1 eV.", "A label such as Ca1 counts that element's sites, in the structure's order.", "The formation energy is relative to fcc Sr (ferromagnetic in r²SCAN, unlike the real metal; the moments lower that metal by about 8 meV per Sr atom), fcc Ca and fcc Ag.", "Our list of phases has no other structure of this formula, so none was compared."], "structure": {"cell": {"a": 8.367, "b": 8.336, "c": 8.157, "beta": 108.35}, "sites": [["Sr", "4e", 0.3053, 0.175, 0.4274], ["Ca", "2a", 0, 0, 0], ["Ca", "4e", 0.2533, 0.6728, 0.2506], ["Ag", "4e", 0.0021, 0.1218, 0.6224], ["Ag", "4e", 0.4196, 0.5361, 0.6274]], "relaxed_in": "r²SCAN", "before_relaxation": {"source": "a calculated one from the Alexandria database", "space_group": "P2_1/c", "cell": {"a": 8.386, "b": 8.385, "c": 8.208, "beta": 108.92}, "sites": [["Sr", "4e", 0.3067, 0.1745, 0.4303], ["Ca", "2a", 0, 0, 0], ["Ca", "4e", 0.253, 0.6711, 0.2513], ["Ag", "4e", 0.0023, 0.1236, 0.625], ["Ag", "4e", 0.4195, 0.5375, 0.6316]]}}, "values": {"formation_energy_eV_per_atom": -0.283, "energy_above_hull_meV_per_atom": 0, "cohesive_energy_eV_per_atom": 2.65, "band_gap_eV": 0.0, "states_at_fermi_level_per_eV_per_atom": 0.56, "unenhanced_sommerfeld_coefficient_mJ_per_K2_per_mol_of_atoms": 1.33, "density_g_per_cm3": 4.47, "volume_Å3_per_atom": 30.0, "magnetic_order": "none", "dimensions_of_bonding": 3, "is_polar": false, "nearest_neighbours_Å": {"Ag–Ag": 2.84, "Ca–Ag": 3.12, "Sr–Ag": 3.39}, "neighbours": {"Sr": "7 Ag at 3.39 to 3.82 Å, 4 Ca at 3.89 to 4.03 Å and 3 Sr (1 at 4.25 and 2 at 4.27 Å)", "Ca1": "6 Ag (2 at 3.25, 2 at 3.31 and 2 at 3.35 Å), 4 Ca at 3.66 Å and 4 Sr (2 at 3.89 and 2 at 3.90 Å)", "Ca2": "6 Ag at 3.12 to 3.19 Å, 2 Ca at 3.66 Å and 2 Sr at 4.00 and 4.03 Å", "Ag1": "1 Ag at 2.84 Å, 5 Ca at 3.15 to 3.31 Å and 3 Sr (1 at 3.39, 1 at 3.42 and 1 at 3.50 Å)", "Ag2": "1 Ag at 2.87 Å, 4 Ca at 3.12 to 3.35 Å and 4 Sr at 3.39 to 3.82 Å"}, "lowest_mixture_of_other_formulas": [{"formula": "Ca5Ag3", "space_group": "I4/mcm", "share_of_atoms": 0.444, "formation_energy_eV_per_atom": -0.257, "structure_is_from": "the Materials Project"}, {"formula": "SrAg", "space_group": "Pnma", "share_of_atoms": 0.444, "formation_energy_eV_per_atom": -0.289, "structure_is_from": "the Materials Project"}, {"formula": "CaAg", "space_group": "Cmcm", "share_of_atoms": 0.111, "formation_energy_eV_per_atom": -0.306, "structure_is_from": "the Materials Project"}], "energy_above_that_mixture_meV_per_atom": -6}, "notes_on_the_results": {"notes": ["The relaxed crystal is itself among the listed phases, one from Alexandria.", "No lower state came from starting with parallel spins."]}, "run_times": {"relaxation_and_ground_state": ["The learned potential PET-MAD, first guess at the structure, which DFT may not use (18 atoms): 12 s on 4 vCPUs (AMD EPYC).", "r²SCAN single point, 5 runs (18 atoms): from 11 s (72 k-points, light settings) to 30 s (3×3×3 k-mesh, spin-polarised) on 16 vCPUs (AMD EPYC), summing to 1.7 min.", "r²SCAN relaxation (18 atoms, 72 k-points, 4 steps): 20 s on 16 vCPUs (AMD EPYC).", "r²SCAN single point with band energies (18 atoms, 90 k-points, bands at 161 k-points): 32 s on 16 vCPUs (AMD EPYC).", "Together these used 41 vCPU-minutes."]}}